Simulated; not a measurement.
{"formula": "Sc2AuZn3", "space_group": "Fmmm", "property": "Bader charges", "method": {"name": "r²SCAN, with Bader's analysis of the density", "program": "our DFT code", "known_error": "In our tests on over 100 crystals, our DFT code's and VASP's mean charges of an element differed by 0.01 e in the median, and by about 0.3 e at most, in perchlorates, where our DFT code's match a calculation with all the electrons."}, "notes": ["Sites are numbered by element in the order of the structure's list, and are given only where an element's atoms differ by 0.05 e or more.", "A Bader charge is not an oxidation state: in a salt it's usually smaller, and in an alloy it also counts how the atoms share the space.", "Our own script averages the atoms' charges, and gives any maximum of the density on a bond between two like atoms of a non-metal or metalloid to those atoms.", "Electrons between the atoms, as in an electride, count as an atom's unless the density has a maximum there.", "The values leave out spin–orbit coupling."], "values": {"mean_charges_e": {"Sc": 1.58, "Au": -1.6, "Zn": -0.52}, "charges_of_unlike_sites_e": {"Zn1": -0.44, "Zn2": -0.56}, "mean_basin_volumes_Å3": {"Sc": 11.6, "Au": 26.7, "Zn": 18.3}}, "structure": {"cell": {"a": 6.296, "b": 8.762, "c": 15.172}, "sites": [["Sc", "8f", 0.25, 0.25, 0.25], ["Sc", "8g", 0.247, 0, 0], ["Au", "8i", 0, 0, 0.1665], ["Zn", "8i", 0, 0, 0.3367], ["Zn", "16m", 0, 0.245, 0.4186]], "relaxed_in": "r²SCAN", "starting_structure": "a calculated one from the Alexandria database"}, "ground_state": {"method": "r²SCAN", "program": "our DFT code", "energy_above_hull_meV_per_atom": 1, "magnetic_order": "none"}, "run_times": {"this_property": ["Our DFT code, r²SCAN single point with Bader charges (12 atoms, 504 k-points): 16 s on 16 vCPUs (AMD EPYC)."]}}